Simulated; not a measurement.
{"formula": "Sr", "space_group": "Fm-3m", "property": "the elastic constants, and the bulk, shear and Young's moduli", "method": {"name": "small strains, starting from the crystal as relaxed in BEEF-vdW", "program": "VASP 6.6.1", "run_in": "BEEF-vdW", "as_run": ["VASP strained the relaxed crystal, in BEEF-vdW."], "in_general": "The cell is strained slightly along each independent direction, its atoms are relaxed, and the elastic constants are read from the stresses, in the ground state's own method and magnetic order. The moduli are Hill's means for a dense polycrystal at 0 K. They say how a perfect crystal gives at first, and nothing of when it yields or breaks. Our DFT code, VASP or ABINIT gives the forces and stresses, and our own scripts fit the constants to them. Outside our DFT code they also relax the atoms, and they correct VASP's stress for its cutoff."}, "notes": ["VASP strained the relaxed crystal, in BEEF-vdW."], "caution": "Some of these results are doubtful; see the notes after them.", "structure": {"cell": {"a": 6.059}, "sites": [["Sr", "4a", 0, 0, 0]], "relaxed_in": "BEEF-vdW", "starting_structure": "a measured one from the Crystallography Open Database"}, "values": {"bulk_modulus_in_GPa": 10, "shear_modulus_in_GPa": 6, "Young's_modulus_in_GPa": 15}, "notes_on_the_results": {"notes": ["Elastic constants in GPa (atoms relaxed under strains of about 2%): C₁₁ = 12.9, C₁₂ = 8.6, C₄₄ = 11.2.", "A polycrystal, by Hill's mean: bulk modulus 10.0 GPa, shear modulus 5.9 GPa, Young's modulus 14.8 GPa, Poisson's ratio 0.26. The crystal is so anisotropic that the mean is only a rough guide, since Reuss's and Voigt's bounds put the shear modulus between 4.2 and 7.6 GPa."]}, "run_times": {"this_calculation": ["The learned potential PET-OMat, finite-difference Hessian to precondition DFT's relaxation, 2 runs (1 atom): 1 s each on 4 vCPUs (Intel Xeon).", "VASP, BEEF-vdW relaxation in a fixed cell for the elastic constants, 2 runs (1 atom, 19×19×19 k-mesh, 1 step): 1.9 min each on 16 vCPUs (AMD EPYC).", "Together these used 61 vCPU-minutes."]}}